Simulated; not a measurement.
{"material": "amorphous In₆₉Sn₁₉W₇Mg₅ oxide", "nominal_atomic_percent": {"In": 25.79, "Mg": 1.87, "O": 62.62, "Sn": 7.1, "W": 2.62}, "how_its_cells_were_made": "The learned potential PET-MAD-S 1.6 cooled 6 melts of about 101 atoms (starting temperature 3200 to 3500 K) at 73 to 670 K/ps, with its pressure corrected to DFT's, to 45% of their starting temperature, and then to 300 K in a few ps. VASP, in r²SCAN+rVV10 without spin, then relaxed each glass's atoms and volume at 0 K. Springs kept the hot anions from pairing. So fast a quench leaves more disorder than a real glass has, and the composition may really crystallise or unmix.", "cell": "Number 3 of 6. One cell's values scatter about the glass's.", "atoms_in_the_cell": {"In": 26, "Mg": 2, "O": 64, "Sn": 7, "W": 3}, "structure": {"method": "A learned potential's quench, last relaxed in r²SCAN+rVV10 by our DFT code.", "cubic_cell_side_angstrom": 11.117, "positions_angstrom": {"In": [[1.94, 7.73, 9.93], [1.77, 6.69, 5.2], [2.96, 4.7, 10.65], [9.75, 8.34, 3.14], [7.59, 6.35, 4.59], [5.58, 5.39, 2.03], [1.7, 3.84, 6.74], [9.25, 9.7, 6.12], [1.15, 9.64, 5.09], [4.66, 7.7, 4.42], [9.23, 1.41, 10.25], [9.52, 7.43, 10.68], [3.69, 8.84, 1.67], [6.62, 10.16, 3.85], [5.74, 7.41, 10.39], [1.28, 6.98, 1.98], [6.99, 0.01, 8.41], [4.15, 0.64, 2.68], [4.54, 5.65, 7.43], [10.6, 4.68, 4.43], [10.26, 6.78, 7.57], [4.23, 1.01, 5.95], [9.18, 0.53, 3.18], [7.88, 4.73, 10.17], [8.46, 3.55, 2.25], [3.92, 10.76, 10.3]], "Mg": [[7.08, 9.8, 0.73], [1.36, 0.91, 0.66]], "O": [[0.08, 0.7, 10.26], [10.31, 10.08, 4.2], [4.93, 1.52, 10.5], [10.44, 7.7, 1.35], [7.44, 2.78, 10.16], [7.79, 2.09, 3.75], [5.52, 1.22, 7.66], [7.29, 4.5, 3.69], [1.9, 8.53, 0.73], [6.02, 6.82, 8.44], [2.04, 0.29, 4.21], [9.29, 3.81, 5.77], [10.66, 3.44, 2.59], [0.78, 7.99, 3.81], [8.78, 1.21, 8.18], [2.69, 1.27, 9.31], [10.28, 3.3, 9.99], [2.88, 8.43, 5.56], [3.66, 6.68, 10.43], [3.41, 2.61, 6.9], [0.26, 2.28, 7.33], [2.87, 10.65, 6.66], [1.55, 3.16, 4.67], [11.01, 8.69, 6.54], [2.22, 2.31, 2.42], [1.1, 5.64, 0.32], [3.25, 7.42, 7.81], [9.49, 6.35, 3.78], [4.62, 4.29, 9.07], [8.48, 6.83, 6.51], [7.95, 9.39, 7.8], [9.16, 4.89, 0.8], [7.66, 8.25, 10.86], [3.02, 11.01, 1.13], [2.66, 9.53, 9.07], [6.25, 7.15, 3.08], [3.4, 7.13, 2.83], [3.11, 5.26, 5.95], [0.02, 7.64, 9.28], [5.06, 9.84, 8.63], [5.81, 0.81, 4.63], [1.86, 4.06, 8.85], [0.35, 5.57, 6.28], [3.67, 4.55, 1.49], [8.21, 9.86, 2.48], [9.03, 6.05, 9.19], [10.63, 1.62, 4.69], [4.57, 9.71, 3.44], [5.12, 9.21, 0.23], [8.54, 0.44, 5.62], [4.2, 2.33, 3.93], [1.49, 2.9, 0.12], [7.6, 8.74, 5.04], [4.89, 4.58, 3.88], [8.66, 1.63, 1.28], [6.23, 3.16, 1.87], [6.02, 0.25, 1.81], [1.42, 5.37, 3.46], [5.22, 9.04, 6.36], [5.78, 6.53, 5.83], [6.19, 3.27, 5.86], [0.1, 0.75, 2.21], [7.45, 0.11, 10.48], [6.34, 5.62, 0.15]], "Sn": [[9.5, 2.01, 6.48], [3.01, 4.05, 3.34], [0.89, 2.29, 9.28], [6.86, 7.91, 7.01], [4.28, 2.37, 8.73], [11.02, 4.08, 0.6], [6.59, 1.7, 0.52]], "W": [[6.13, 2.93, 4.19], [3.67, 9.18, 7.46], [0.95, 1.62, 3.58]]}}, "density": {"method": "The volume that VASP's r²SCAN+rVV10 gave after the learned potential's quench.", "known_error": "It was 4% from the measured density (root mean square) in 45 oxide glasses and dense films.", "g_per_cm3": 6.58}, "thermal_conductivity": {"method": "Calculated by the harmonic theory of Allen and Feldman, in r²SCAN+rVV10 without spin, by our plane-wave PAW DFT code. That relaxed the cell's atoms again at its volume, to 0.003 eV/Å, and found its force constants by perturbation theory, at 500 eV and Γ. They were interpolated to 4×4×4 wavevectors, with the long-ranged forces of the Born charges. A mode's diffusivity sums its couplings to the others by the heat flux, and we gave that sum's delta function a Gaussian's standard deviation of 1 meV, which is four spacings of the lower half of the modes. The modes have Bose–Einstein statistics, and the structure is frozen at every temperature. Anharmonicity, the long free paths of sound waves, any electrons' heat and a film's interfaces are left out.", "known_error": "It usually reads low, and it failed its check on films. For about 55 bulk oxide glasses at room temperature, it gave a median 0.8 of the measured value, and 0.65 to 1.1 for eight in ten. About a quarter of those were measured as diffusivities, which we multiplied by our own heat capacities. For 19 oxide and nitride films the median was 0.8 too, but that range was 0.5 to 1.6, and it predicted the changes between one laboratory's films no better than assuming none. In–Zn and In–Ga–Zn oxides read 0.45 to 0.75, and no oxide of Hf or Zr could be checked. Other temperatures are nearly unchecked, and the cold values can be much lower still, as Si₃N₄'s was at 100 K.", "at_300_k_w_per_m_k": 0.704, "along_x_y_and_z_at_300_k_w_per_m_k": [0.736, 0.666, 0.709], "by_temperature_w_per_m_k": {"100 K": 0.399, "150 K": 0.518, "200 K": 0.602, "250 K": 0.662, "300 K": 0.704, "400 K": 0.755, "500 K": 0.782, "600 K": 0.799}}, "dielectric_response": {"method": "Perturbation theory in r²SCAN+rVV10 by our DFT code, on a shifted 2×2×2 mesh, with the ions' part from the harmonic modes at Γ. One soft mode can dominate that part in a cell.", "known_error": "These weren't themselves checked against measurements. In 356 oxide cells both constants were a median 2% above those of a method in VASP, whose static constant erred by about 25% against measured oxides. That one was 1.6 to 1.8 times too high for five of nine films with much La or Zr, and only 0.4 to 0.6 of the four highest measured constants, those of Nb₂O₅, SrTa₂O₆, LaLuO₃ and a bismuth borate.", "electronic_dielectric_constant": 4.33, "static_dielectric_constant": 14.7, "mean_born_charges_e": {"In": 3.27, "Mg": 2.15, "O": -2.09, "Sn": 3.91, "W": 5.62}}, "notes_on_the_results": {"remarks": ["3 of the 6 melts showed Bragg peaks at first, and ended amorphous only when cooled again, faster."]}, "run_times": ["r²SCAN+rVV10 relaxation, perturbation theory with a field and Allen–Feldman sums in our DFT code (102 atoms): 862 s on 16 vCPUs (AMD EPYC)."]}